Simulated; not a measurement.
{"formula": "Co2TaGa", "space_group": "Fm-3m", "property": "Bader charges", "method": {"name": "r²SCAN, with Bader's analysis of the density", "program": "our DFT code", "known_error": "In our tests on over 100 crystals, our DFT code's and VASP's mean charges of an element differed by 0.01 e in the median, and by about 0.3 e at most, in perchlorates, where our DFT code's match a calculation with all the electrons."}, "notes": ["A Bader charge is not an oxidation state: in a salt it's usually smaller, and in an alloy it also counts how the atoms share the space.", "Our own script averages the atoms' charges, and gives any maximum of the density on a bond between two like atoms of a non-metal or metalloid to those atoms.", "Electrons between the atoms, as in an electride, count as an atom's unless the density has a maximum there.", "The values leave out spin–orbit coupling.", "The remaining notes are on the crystal's structure and ground state.", "r²SCAN can give a metal moments that are too large, or that the real one lacks, and can choose the wrong order."], "values": {"mean_charges_e": {"Co": -0.6, "Ta": 1.15, "Ga": 0.05}, "mean_basin_volumes_Å3": {"Co": 12.8, "Ta": 13.4, "Ga": 12.6}}, "structure": {"cell": {"a": 5.912}, "sites": [["Co", "8c", 0.25, 0.25, 0.25], ["Ta", "4a", 0, 0, 0], ["Ga", "4b", 0.5, 0.5, 0.5]], "relaxed_in": "r²SCAN", "starting_structure": "a measured one from the Crystallography Open Database"}, "ground_state": {"method": "r²SCAN", "program": "our DFT code", "energy_above_hull_meV_per_atom": 0, "magnetic_order": "ferromagnetic"}, "run_times": {"this_property": ["Our DFT code, r²SCAN single point with Bader charges (4 atoms, 16×16×16 k-mesh, spin-polarised): 20 s on 4 vCPUs (AMD EPYC)."]}}